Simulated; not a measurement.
{"fragment": "BO", "formula": "BO", "face": "Ru(10-15)", "about": "Part of a survey of atoms and small clusters of C, B, Si and P, some with N or O, which a precursor or co-reactant might leave in the thermal atomic layer deposition of Ru on itself. The slab was cut from the crystal at rev-vdW-DF2's lattice (a = 2.711, c = 4.276 Å), and is 7.2 Å thick, with its lowest 50% of atoms held. It has narrow (0001) terraces, between steps of both close-packed sorts. In rev-vdW-DF2's tests of this slab with Cl, CO and an adatom, a finer k-mesh than the energies' moved an energy of adsorption by up to 0.01 eV (0.6%), a wider cell (where the site was the same) by 0.01 eV (0.6%), and more held layers by 0.13 eV (7.0%), where the percentages are of those energies' mean size.", "method": "Plane-wave PAW DFT. rev-vdW-DF2 made the structures and vibrations, from starts that learned potentials proposed, and r²SCAN+rVV10, optB88-vdW and RPBE are single points on those structures. optB88-vdW is close kin to rev-vdW-DF2, so their agreement shows little, and RPBE has no dispersion, so it binds large fragments too weakly. A star marks what is adsorbed. Each fragment is alone in its cell on a clean face, where a film that grows is crowded and rough. Energies are electronic, with no zero-point energy unless they say so. The slab is Ru80, with its lowest 40 atoms held, in a cell of 1.35 nm² by 22.5 Å, with a dipole correction. Its k-mesh is 2×2 shifted for structures and 3×3 for energies, which are extrapolated from a Gaussian smearing of 0.2 eV. Each energy had a search for lower electronic states. rev-vdW-DF2's also tested for a magnet, and the other methods have spin only where it found one. Free molecules and solids were relaxed in rev-vdW-DF2 too, in cells and meshes of their own, and each method has one cutoff for them and the slab. Atoms count as bonded within 1.22 times the sum of their covalent radii plus 0.1 Å, and hollows of different stacking aren't told apart. Wavenumbers are with the slab held still, so by the reduced mass the stretch of a bond to one of its atoms is too low, by up to about half where that atom is much the lighter.", "search": "The learned potential PET-MAD relaxed 40 starts, which were made by docking it at random sites. It then tried 16 changes to the lowest. Another learned potential relaxed 48 more starts. DFT relaxed 5 of the proposed structures.", "known_errors": ["Against 9 binding energies of H, O and small molecules on Ru, Rh and Ir, derived from measurements, the mean absolute error was 0.33 eV (29% of the mean size) in rev-vdW-DF2, 0.49 (43%) in r²SCAN+rVV10, 0.33 (29%) in optB88-vdW and 0.29 (25%) in RPBE. In rev-vdW-DF2, all of them were too strong. RPBE's error is mostly that of NH₃ and two alkanes, which it binds too weakly or not at all. In rev-vdW-DF2, 7 differences between them of over 0.2 eV (0.61 on average) were 25% off, and 100% had the right sign. So rev-vdW-DF2 missed our pass mark (0.2 eV and 25%, with differences under 50% off and 85% right in sign). Trends between faces are barely tested. No measured case had a halogen, a precursor or a large ligand, or was on Mo or a compound.", "No measured case had B, Si, P, a bare cluster or a C–C scission, and the error in an energy of formation grows with each atom.", "A random 75 early fragments were searched again, about three times as hard and from another seed. In rev-vdW-DF2 that found a state over 0.1 eV lower (3% of a mean formation energy) in 6 of them, by at most 0.8 eV. The larger ones among them had had about 50 to 65 starts on PET-MAD, where later ones have 112."], "formation_energy_eV": {"reaction": "BH3(g) + H2O(g) → BO* + 2.5 H2(g)", "rev-vdW-DF2": -3.13, "r²SCAN+rVV10": -3.25, "optB88-vdW": -3.04, "RPBE": -2.48, "range": "0.77 eV, 26% of their mean size (0.21 eV without RPBE)", "signs": "agree"}, "in_rev-vdW-DF2": {"bonded": "B to 3 Ru; O to 2 Ru", "bonds_to_the_slab_Å": {"B1–Ru(s)": [2.17, 2.17, 2.28], "O2–Ru(s)": [2.21, 2.21]}, "own_bonds_Å": {"B1–O2": 1.35}, "bader_charge_e": -0.48, "bader_charges_e": {"B1": 0.84, "O2": -1.32}, "work_function_eV": {"clean": 4.87, "with_it": 4.98}, "d_band_centre_of_the_bonded_atoms_when_clean_eV": -1.45, "largest_move_of_a_slab_atom_Å": 0.12, "wavenumbers_cm-1": "203 212 301 304 413 1152", "poses_and_their_eV_above_it_on_the_structures_mesh": [["B to 3 Ru; O to 2 Ru", 0.0], ["B to 4 Ru; O to 1 Ru", 0.35], ["B to 3 Ru; O to 2 Ru", 0.37], ["B to 5 Ru; O to 1 Ru", 0.49]], "structure_Å": "B1 0.00 0.00 0.14; O2 0.99 0.11 1.05; Ru(s) -0.09 1.40 -1.52; Ru(s) 0.21 -1.39 -1.52; Ru(s) -2.12 -0.23 -0.65; Ru(s) 2.17 1.58 -0.09; Ru(s) 2.46 -1.08 -0.09"}, "run_times": ["a search for a fragment's poses with the learned potential PET-MAD (82 atoms): 142 s on 16 vCPUs (Intel Xeon).", "relaxations with a learned potential, and not DFT (82 atoms): 6 s on one shared H100.", "rev-vdW-DF2 relaxation of a slab, 6 runs (80 to 82 atoms): 45 to 290 s each on 16 vCPUs (AMD EPYC, Intel Xeon).", "rev-vdW-DF2 single point on a slab, with a search for lower electronic states, 3 runs (80 to 82 atoms): 29 to 407 s each on 16 vCPUs (AMD EPYC).", "r²SCAN+rVV10 single point on a slab, with a search for lower electronic states, 2 runs (80 to 82 atoms): 156 to 444 s each on 16 vCPUs (AMD EPYC, Intel Xeon).", "optB88-vdW single point on a slab, with a search for lower electronic states, 2 runs (80 to 82 atoms): 54 to 198 s each on 16 vCPUs (AMD EPYC, Intel Xeon).", "RPBE single point on a slab, with a search for lower electronic states, 2 runs (80 to 82 atoms): 37 to 64 s each on 16 vCPUs (AMD EPYC).", "rev-vdW-DF2 force constants of an adsorbate by finite differences in the DFT code (82 atoms): 268 s on 16 vCPUs (AMD EPYC)."]}